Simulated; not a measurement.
{"formula": "Sn3Ge2Te6", "space_group": "R-3m", "property": "optical response and colour of a metal", "method": {"name": "r²SCAN+rVV10", "program": "dft", "known_error": "In our tests on 21 metals, its reflectance near 633 nm missed the measured one by 4 percentage points in the median, but by 19 to 28 in copper, TiN and AuAl₂, and in an earlier test by 38 in VN."}, "notes": ["The spectrum is that of independent particles, without local fields or spin–orbit coupling. The free electrons' damping isn't calculated, but taken as 0.1 eV. The transitions between bands are smeared by 0.1 eV, and their lifetimes, which would smooth peaks and dips, are left out.", "A reflectance is a flat surface's at normal incidence, and the colour is that of its mirror reflection in daylight. They and ε are means over polarisations. The film is free-standing and has that mean ε, and the sunlight is AM1.5G. The sphere is far smaller than the wavelength, and a value for a range is a mean over photon energy. The dip is the lowest clear local minimum from 390 to 750 nm, and its place is only rough.", "Local fields would change ε most for light polarised perpendicular to its layers.", "The lowest plasmon is taken as the first energy at which ε₁ rises through zero with an ε₂ under 2, or under 5 if that zero is sharp. The strongest peak of energy loss can lie far higher. Over 8 eV ε₁ often grazes zero, so the plasmon can be many eV wide, and another zero could have counted. Its energy hasn't been tested against measurement."], "structure": {"cell": {"a": 4.24, "c": 63.524}, "sites": [["Sn", "3a", 0, 0, 0], ["Sn", "6c", 0, 0, 0.272], ["Ge", "6c", 0, 0, 0.4549], ["Te", "6c", 0, 0, 0.0881], ["Te", "6c", 0, 0, 0.1898], ["Te", "6c", 0, 0, 0.3624]], "relaxed_in": "r²SCAN+rVV10", "starting_structure": "a calculated one from the Alexandria database"}, "values": {"unscreened_plasma_energy_of_free_electrons_eV": 2.84, "least_unscreened_plasma_energy_over_polarisations_eV": 2.14, "polarisation_of_plasmon_and_onset": "across c", "lowest_plasmon_eV": 15.64, "interband_onset_eV": null, "reflectance_percent": {"450 nm": 61, "550 nm": 66, "633 nm": 62, "650 nm": 61}, "permittivity_at_633_nm": {"ε1": 19, "ε2": 44}, "dip_in_reflectance": {"wavelength_nm": 450, "reflectance_percent": 61}, "interband_ε2": {"0.5 eV": 43, "0.75 eV": 19, "1 eV": 7.8, "1.25 eV": 6.0, "1.5 eV": 12, "2 eV": 45, "3 eV": 23, "5 eV": 4.4}, "colour_CIELAB": {"L*": 84, "a*": -3, "b*": 3, "C*": 4}, "sunlight_absorbed_by_an_opaque_piece_percent": 44, "daylight_through_a_10_nm_film_percent": 9, "width_of_hyperbolic_range_eV": 0.0, "absorption_of_a_small_sphere_in_water_um2_per_um3": {"400 to 700 nm": 8.5, "700 to 1350 nm": 3.1}, "mean_interband_ε2_from_800_to_2500_nm": 14}, "ground_state": {"method": "r²SCAN+rVV10", "program": "dft", "energy_above_hull_meV_per_atom": 24, "magnetic_order": "none"}, "notes_on_the_results": {"notes": ["The free electrons' plasma energy is 2.84 eV (3.1 across c and 2.1 along c). The plasmon is given for light polarised across c, where the crystal conducts best. That polarisation's ε₁ first rises through zero at 0.98 eV, but with an ε₂ of 8.3 that is too damped to count as a plasmon. The lowest zero that is sharp, or has little loss, is the plasmon at 15.64 eV.", "Up to 8 eV, the mean ε₂ of the transitions between bands has a local peak of 45 at 2.1 eV. For light polarised across c, the ε₂ of the transitions between bands is already over 1 at 0.3 eV, the lowest energy that is looked at, so no onset is given. A clear window, in which it stays under 1 just above the plasmon, is looked for only where the plasmon lies under 5 eV.", "Between 0.5 and 5 eV, a small sphere of it in water absorbs with its most prominent peak at 0.96 eV, where its cross-section for each volume is 9.2 μm² per μm³ and ε is −1.2 + 8.9i for the polarisation that absorbs most. By 5 eV that cross-section has risen further, to 119. The sphere's plasmon needs ε₁ near −3.5 and a small ε₂.", "From 0.3 eV, the lowest energy that is looked at, to 0.46 eV, ε₁ is negative for one polarisation and positive for another, and that is the widest of several such stretches. But to count as hyperbolic it has to be larger in size than ε₂ in both, and no such range is 0.05 eV wide. Within that stretch it comes nearest at 0.35 eV, where ε is −96 + 91i across c and 4.3 + 80i along c."]}, "run_times": {"this_property": ["r²SCAN+rVV10 single point with independent-particle optics (11 atoms, 200 k-points, 173 bands, k·p interpolation between the k-points): 98 s on 4 vCPUs (AMD EPYC)."]}}